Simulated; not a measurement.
{"material": "amorphous Si₉₃Ti₇ oxide", "family": "silicate glasses and oxynitrides", "design": {"base": "Si", "second": "Ti", "second_percent": 7, "third": null, "third_percent": 0, "fourth": null, "fourth_percent": 0, "nitrogen": 0}, "nominal_atomic_percent": {"O": 66.67, "Si": 31.0, "Ti": 2.33}, "method": "One cell of this glass, which learned potentials quenched from the melt and DFT then relaxed. One cell's values scatter about the glass's. Springs kept the hot anions from pairing. So fast a quench leaves more disorder than a real glass has, and the composition may really crystallise or unmix. VASP then calculated the cells in r²SCAN+rVV10 at one k-point, without spin. A cell counts as relaxed if no force is over 0.15 eV/Å. A learned potential proposes how the ions follow a strain or a field, and directions in which it slides are pinned. That can leave one cell's modulus a fifth too high. The moduli are Voigt's averages, an upper bound. Neighbours are counted within 1.32 times the cation's usual distance to its three nearest anions, and their means are over the cations. The mean bond length averages each kind of bond's median. The formation energy is from the elements' crystals and molecules, whose runs had their own cutoff and k-meshes, with no correction. The electrons' responses are plain r²SCAN's. The spectrum is of independent electrons on a finer mesh, with the empty bands raised by HSE06's shift. Tauc's line is fitted where α is 30,000 to 100,000 per cm, and no gap is given where it ends well below the cells' lowest transitions. The index is at 633 nm, from ε∞ in a finite field, with that spectrum's dispersion.", "check_against_measurements": {"summary": "Against measurements on dense films and bulk glasses of oxides and oxynitrides, this method's mean error, and its root-mean-square error in a change, were: density 1% low and 5% (45 cases); Young's modulus 18% low and 21% (29 cases); index 1% high and 3% (34 cases); dielectric constant κ 3% low and 37% (76 cases); Tauc gap 13% low and 23% (31 cases, and 1 with no value). Over amorphous materials of all sorts, they were 1% high and 2% for 50 bond lengths, and 1% high and 13% for 53 coordination numbers. No formation energy or thermal conductivity was compared.", "properties": {"density": {"bar": "met", "least_change_taken_as_resolved": "12%"}, "Young's modulus": {"bar": "missed, with an error in a change of 21% (23% among films), against a bar of 11% and 64% for predicting no change", "least_change_taken_as_resolved": "26%"}, "refractive index": {"bar": "missed, with an error in a change of 4.1% among films, against a bar of 3.5% and 19% for predicting no change", "least_change_taken_as_resolved": "7%"}, "dielectric constant κ": {"bar": "missed, with an error in a change of 37% (45% among films), against a bar of 15% and 90% for predicting no change", "least_change_taken_as_resolved": "57%"}, "Tauc gap": {"bar": "missed, with an error in a change of 23%, against a bar of 9% and 39% for predicting no change", "least_change_taken_as_resolved": "26%"}, "mean bond length": {"bar": "missed, with an error in a change of 2.7% among films, against a bar of 2% and 22% for predicting no change", "least_change_taken_as_resolved": "4%"}, "mean coordination number": {"bar": "missed, with an error in a change of 13% (15% among films), against a bar of 10% and 69% for predicting no change", "least_change_taken_as_resolved": "17%"}}}, "atoms_in_the_cell": {"O": 66, "Si": 31, "Ti": 2}, "density_g_per_cm3": 2.275, "youngs_modulus_gpa": 68.188, "mean_coordination": 4.061, "mean_bond_length_angstrom": 1.634, "formation_energy_ev_per_atom": -2.982, "bulk_modulus_gpa": 31.692, "shear_modulus_gpa": 29.87, "failures": [], "structure_from_the_learned_potential": {"cubic_cell_side_angstrom": 11.43, "positions_angstrom": {"O": [[4.8, 7.521, 6.644], [6.416, 2.125, 3.49], [6.707, 10.003, 8.322], [8.79, 3.784, 11.124], [8.265, 0.747, 8.008], [10.652, 1.004, 1.33], [6.843, 7.536, 1.532], [6.958, 4.962, 9.585], [1.282, 0.7, 10.445], [10.803, 7.512, 8.763], [8.832, 5.753, 2.205], [10.323, 9.664, 1.617], [0.482, 5.514, 7.623], [6.728, 5.105, 0.746], [4.596, 1.62, 5.286], [2.803, 4.427, 8.202], [7.702, 9.892, 1.784], [5.468, 5.318, 5.187], [8.631, 5.92, 4.753], [6.701, 7.689, 4.882], [8.364, 1.463, 0.587], [11.139, 1.056, 4.803], [6.962, 5.583, 7.152], [8.451, 1.308, 4.874], [0.989, 2.662, 8.755], [1.941, 1.779, 3.804], [0.433, 9.362, 6.926], [3.097, 9.477, 7.294], [6.324, 2.831, 10.971], [0.806, 10.993, 2.976], [8.864, 6.486, 11.334], [8.915, 8.353, 3.66], [10.373, 1.92, 10.353], [9.095, 7.997, 6.256], [1.712, 4.18, 2.698], [5.988, 0.702, 1.061], [10.601, 3.49, 1.135], [3.532, 0.161, 0.344], [4.069, 7.171, 4.184], [7.294, 3.429, 5.662], [7.395, 7.493, 8.836], [9.252, 5.531, 8.317], [11.144, 5.219, 10.143], [4.405, 0.322, 2.972], [3.245, 1.914, 7.557], [1.573, 6.611, 3.433], [9.534, 9.906, 8.562], [9.652, 10.887, 6.218], [6.718, 0.468, 10.054], [2.689, 7.033, 8.177], [2.148, 2.161, 1.136], [10.883, 5.047, 3.748], [2.026, 8.441, 5.138], [4.829, 8.37, 9.073], [0.114, 5.942, 1.368], [8.708, 3.527, 3.512], [9.605, 10.921, 3.452], [10.985, 0.623, 8.233], [1.876, 11.042, 5.438], [5.681, 0.887, 7.586], [6.687, 9.059, 10.825], [3.197, 2.424, 10.138], [4.01, 2.902, 2.941], [5.112, 9.69, 1.409], [5.238, 3.472, 7.12], [2.403, 5.87, 5.867]], "Si": [[4.704, 1.956, 6.869], [10.781, 5.887, 8.733], [2.564, 1.362, 11.225], [2.518, 6.984, 4.661], [1.866, 9.607, 6.227], [6.54, 9.035, 0.996], [2.587, 2.893, 8.679], [6.894, 1.376, 11.37], [7.772, 6.291, 1.077], [8.314, 7.493, 4.942], [1.156, 0.488, 4.293], [9.02, 9.531, 2.604], [10.877, 11.117, 2.127], [6.416, 8.711, 9.263], [9.797, 2.263, 0.41], [4.854, 1.734, 3.69], [2.09, 5.691, 7.466], [9.704, 0.359, 4.899], [9.615, 11.331, 7.815], [2.423, 2.77, 2.605], [0.702, 5.427, 2.768], [0.185, 1.461, 9.479], [6.811, 0.181, 8.484], [7.682, 2.619, 4.346], [7.7, 5.926, 8.538], [9.29, 5.032, 3.577], [7.222, 4.159, 10.949], [5.295, 6.936, 5.218], [3.849, 8.112, 7.811], [6.235, 4.442, 6.306], [4.7, 11.27, 1.437]], "Ti": [[10.266, 5.16, 0.295], [10.297, 8.652, 7.506]]}}, "structure_relaxed_by_dft": {"cubic_cell_side_angstrom": 11.387, "positions_angstrom": {"O": [[4.78, 7.514, 6.629], [6.402, 2.078, 3.447], [6.676, 9.951, 8.27], [8.743, 3.744, 11.113], [8.223, 0.745, 7.956], [10.62, 0.993, 1.314], [6.817, 7.496, 1.536], [6.931, 4.916, 9.552], [1.265, 0.695, 10.388], [10.769, 7.472, 8.797], [8.806, 5.712, 2.196], [10.3, 9.613, 1.611], [0.473, 5.517, 7.559], [6.685, 5.065, 0.763], [4.568, 1.619, 5.247], [2.791, 4.432, 8.157], [7.665, 9.851, 1.812], [5.421, 5.316, 5.161], [8.619, 5.877, 4.745], [6.698, 7.666, 4.878], [8.325, 1.426, 0.602], [11.092, 1.072, 4.782], [6.932, 5.561, 7.12], [8.402, 1.282, 4.88], [0.966, 2.684, 8.725], [1.93, 1.824, 3.788], [0.441, 9.349, 6.946], [3.107, 9.491, 7.296], [6.274, 2.788, 10.949], [0.828, 10.965, 2.971], [8.819, 6.433, 11.275], [8.918, 8.309, 3.666], [10.308, 1.909, 10.301], [9.081, 7.951, 6.271], [1.757, 4.219, 2.644], [5.954, 0.647, 1.063], [10.563, 3.476, 1.147], [3.507, 0.141, 0.318], [4.066, 7.206, 4.15], [7.239, 3.416, 5.612], [7.37, 7.455, 8.816], [9.221, 5.493, 8.283], [11.122, 5.131, 10.089], [4.349, 0.3, 2.959], [3.195, 1.91, 7.505], [1.556, 6.646, 3.406], [9.502, 9.872, 8.561], [9.623, 10.816, 6.192], [6.69, 0.448, 10.009], [2.662, 7.034, 8.141], [2.131, 2.149, 1.119], [10.873, 5.019, 3.717], [2.021, 8.446, 5.144], [4.809, 8.333, 9.078], [0.112, 5.948, 1.336], [8.7, 3.483, 3.493], [9.584, 10.882, 3.437], [10.946, 0.63, 8.178], [1.875, 11.044, 5.441], [5.632, 0.877, 7.55], [6.689, 9.04, 10.796], [3.187, 2.417, 10.085], [4.019, 2.893, 2.885], [5.065, 9.612, 1.411], [5.202, 3.46, 7.093], [2.414, 5.873, 5.82]], "Si": [[4.662, 1.947, 6.829], [10.749, 5.848, 8.703], [2.548, 1.352, 11.165], [2.515, 7.007, 4.627], [1.868, 9.612, 6.235], [6.512, 8.996, 1.007], [2.566, 2.899, 8.635], [6.858, 1.334, 11.338], [7.738, 6.25, 1.08], [8.309, 7.453, 4.949], [1.163, 0.523, 4.282], [9.0, 9.485, 2.606], [10.858, 11.07, 2.114], [6.398, 8.677, 9.241], [9.747, 2.25, 0.409], [4.833, 1.714, 3.651], [2.084, 5.694, 7.414], [9.67, 0.354, 4.887], [9.576, 11.282, 7.783], [2.426, 2.788, 2.57], [0.721, 5.441, 2.735], [0.171, 1.465, 9.429], [6.772, 0.174, 8.436], [7.652, 2.587, 4.317], [7.669, 5.89, 8.509], [9.277, 4.991, 3.565], [7.171, 4.117, 10.922], [5.275, 6.939, 5.198], [3.835, 8.109, 7.802], [6.191, 4.431, 6.271], [4.65, 11.19, 1.429]], "Ti": [[10.234, 5.13, 0.284], [10.278, 8.61, 7.529]]}}, "run_times": ["melt and quench on the learned potential PET-MAD-S 1.6 (with VASP's single points, to correct its pressure), 6 runs (99 to 102 atoms): 4,328 to 8,093 s each on 4 vCPUs (AMD EPYC).", "r²SCAN+rVV10 relaxation in VASP, 6 runs (99 to 102 atoms): 255 to 990 s each on 16 vCPUs (AMD EPYC, Intel Xeon).", "r²SCAN response to a field in VASP, 4 runs (99 to 102 atoms): 1,385 to 2,159 s each on 16 vCPUs (AMD EPYC).", "r²SCAN+rVV10 force constants in VASP, 4 runs (99 to 102 atoms): 479 to 1,034 s each on 16 vCPUs (AMD EPYC, Intel Xeon).", "r²SCAN+rVV10 elastic constants in VASP, 6 runs (99 to 102 atoms): 635 to 1,922 s each on 16 vCPUs (AMD EPYC, Intel Xeon).", "HSE06 levels in VASP, 4 runs (99 to 102 atoms): 116 to 192 s each on 16 vCPUs (AMD EPYC, Intel Xeon).", "r²SCAN optical spectrum in VASP, 4 runs (99 to 102 atoms): 381 to 863 s each on 16 vCPUs (AMD EPYC, Intel Xeon).", "r²SCAN response to a field in VASP (again, by damped steps, as the Born charges had missed their sum rule), 3 runs (99 to 102 atoms): 1,153 to 2,859 s each on 16 vCPUs (AMD EPYC, Intel Xeon)."]}